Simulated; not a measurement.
{"formula": "Rb2MnF5", "space_group": "P4/mmm", "property": "quasiparticle band gap", "method": {"name": "G₀W₀ from r²SCAN, without phonons or spin–orbit coupling, but for the values that name the coupling", "program": "VASP 6.6.1", "known_error": "In our tests on 16 magnetic insulators of 3d metals, G₀W₀ from r²SCAN missed the measured gap, mostly an optical one, by 0.35 eV on average and by 1.1 at worst, and was usually too narrow."}, "notes": ["The d orbitals of Mn are filled as in the ground state, but neither r²SCAN nor G₀W₀ has a U.", "Whether the gap is direct is judged in the zone of the magnetic cell, which is twice as large as the crystal's primitive cell and folds its bands.", "Excitations within a partly filled d shell can absorb light far below this gap.", "VASP gives the quasiparticle levels, in the ground state's magnetic order, and our own scripts extrapolate them in k-points and basis and interpolate them between k-points.", "The remaining notes are on the crystal's structure and ground state.", "r²SCAN+U can choose the wrong magnetic order, or give one to a crystal that really has none."], "caution": "Some of these results are doubtful; see the notes after them.", "values": {"band_gap_eV": 5.57, "gap_type": "direct, or nearly so", "least_direct_gap_eV": 5.57, "numerical_error_eV": 0.19, "band_gap_with_spin_orbit_eV": 5.57, "band_gap_in_r²SCAN_eV": 1.62, "quasiparticle_weight_at_valence_top": 0.76, "quasiparticle_weight_at_conduction_bottom": 0.76}, "structure": {"cell": {"a": 6.032, "c": 4.155}, "sites": [["Rb", "2e", 0, 0.5, 0.5], ["Mn", "1a", 0, 0, 0], ["F", "1b", 0, 0, 0.5], ["F", "4j", 0.2187, 0.2187, 0]], "relaxed_in": "r²SCAN+U (U = 1.7 eV on Mn)", "starting_structure": "a calculated one from the Materials Project"}, "ground_state": {"method": "r²SCAN+U", "program": "our DFT code", "energy_above_hull_meV_per_atom": 0, "band_gap_eV": 2.27, "magnetic_order": "antiferromagnetic"}, "repeats": [{"of": "spin-polarised G₀W₀", "report": ["Yambo repeated G₀W₀ from r²SCAN on the same structure, with orbitals from Quantum ESPRESSO and norm-conserving pseudopotentials, on 1 k-point and with the smallest basis. Yambo doesn't say what its states are made of, so each is paired with the one of VASP's that is nearest in energy and in shift, which is the pairing that disagrees least. The differences were fitted by VASP's orbitals, with most weight within about 1 eV of the edges, and added to VASP's converged levels. So the corrections for finer meshes and larger bases are VASP's in both values of each pair below, and are unchecked, as is any shift from spin–orbit coupling. Quantum ESPRESSO filled the d orbitals by itself, and wasn't started from the ground state's filling.", "Band gap by G₀W₀: 5.39 eV with Yambo's difference added, against 5.57 from VASP alone. Shifted by the two codes' difference on that mesh, the starting gap in r²SCAN is 1.44 eV, against 1.62 in VASP.", "G₀W₀ was repeated only on one k-mesh and with the smallest basis, with no estimate of the repeat's own error. The corrections for finer meshes and larger bases are VASP's in both results, and are unchecked, as is any shift from spin–orbit coupling."]}], "notes_on_the_results": {"notes": ["Other k-points, in another valley or along a flat band, lie so near an edge in energy that whether the gap is direct is too close to tell.", "By their charge within the atoms' spheres, the states at the top are 67% Mn d and 26% F p, and those at the bottom 67% Mn d and 25% F p. In these runs r²SCAN's own gap is 1.62 eV. The electrons' permittivity ε∞, in the RPA on r²SCAN's orbitals, is 2.0 on the finest mesh. The quasiparticles' weights Z are 0.76 at the top and 0.76 at the bottom.", "Convergence: meshes of 4 and 8 k-points, with the screening and the empty bands cut off at 100 eV, put the two edge states 5.55 eV apart. Extrapolating the mesh changes that by 0.00 eV, and extrapolating the basis by +0.02 eV. These steps are numerical, and only their sum is G₀W₀'s gap. The basis's effect was found on a coarse mesh, in the chemical cell with parallel spins, with cutoffs of up to 370 eV, and carried to these states by a fit on their orbitals. The gap's numerical error is about ±0.19 eV, mostly from the basis.", "With spin–orbit coupling and the spins along c, the gap is 5.57 eV. The shifts are those of like states in self-consistent r²SCAN+U, at the edges' k-points and others near them in energy. That run has a U of 4 eV, starts from the collinear filling of the d orbitals, and tries no other."]}}